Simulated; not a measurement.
{"fragment": "CH3NH2", "formula": "CH5N", "face": "tetragonal WSi₂(112)", "about": "Part of a network of reactions for the thermal atomic layer deposition of WSi2 on itself. The slab was cut from the crystal at rev-vdW-DF2's lattice (a = 3.226, c = 7.858 Å), and is 8.4 Å thick, with its lowest 57% of atoms held and Si outermost. In rev-vdW-DF2 it had the lowest surface energy of 19 endings of 9 low-index faces that aren't polar, each in its smallest cell, at chemical potentials midway between those of the film's equilibria with its two neighbouring solids. In rev-vdW-DF2's tests of this slab with Cl, CO and an adatom, a finer k-mesh than the energies' moved an energy of adsorption by up to 0.005 eV (0.3%), a wider cell (where the site was the same) by 0.04 eV (2.4%), and more held layers by 0.09 eV (5.5%), where the percentages are of those energies' mean size. Its outer atoms shift off their symmetric places, in patterns that lie within 0.02 eV a cell of one another. The film is taken to be this form of the crystal, though it may grow in another, or be amorphous.", "method": "Plane-wave PAW DFT. rev-vdW-DF2 made the structures and vibrations, from starts that learned potentials proposed, and r²SCAN+rVV10, optB88-vdW and RPBE are single points on those structures. optB88-vdW is close kin to rev-vdW-DF2, so their agreement shows little, and RPBE has no dispersion, so it binds large fragments too weakly. A star marks what is adsorbed. Each fragment is alone in its cell on a clean face, where a film that grows is crowded and rough. Energies are electronic, with no zero-point energy unless they say so. The slab is W24Si60, with its lowest 48 atoms held, in a cell of 1.24 nm² by 25 Å, with a dipole correction. Its k-mesh is 2×2 shifted for structures and 3×3 for energies, which are extrapolated from a Gaussian smearing of 0.2 eV. Each energy had a search for lower electronic states. rev-vdW-DF2's also tested for a magnet, and the other methods have spin only where it found one. Free molecules and solids were relaxed in rev-vdW-DF2 too, in cells and meshes of their own, and each method has one cutoff for them and the slab. Atoms count as bonded within 1.22 times the sum of their covalent radii plus 0.1 Å, and hollows of different stacking aren't told apart. Wavenumbers are with the slab held still, so by the reduced mass the stretch of a bond to one of its atoms is too low, by up to about half where that atom is much the lighter.", "search": "The learned potential PET-MAD relaxed 40 starts, which were made by docking it at random sites. It then tried 16 changes to the lowest. Another learned potential relaxed 96 more starts. DFT relaxed 5 of the proposed structures.", "known_errors": ["Against 9 binding energies of H, O and small molecules on Ru, Rh and Ir, derived from measurements, the mean absolute error was 0.33 eV (29% of the mean size) in rev-vdW-DF2, 0.49 (43%) in r²SCAN+rVV10, 0.33 (29%) in optB88-vdW and 0.29 (25%) in RPBE. In rev-vdW-DF2, all of them were too strong. RPBE's error is mostly that of NH₃ and two alkanes, which it binds too weakly or not at all. In rev-vdW-DF2, 7 differences between them of over 0.2 eV (0.61 on average) were 25% off, and 100% had the right sign. So rev-vdW-DF2 missed our pass mark (0.2 eV and 25%, with differences under 50% off and 85% right in sign). Trends between faces are barely tested. No measured case had a halogen, a precursor or a large ligand, or was on Mo or a compound.", "A random 75 early fragments were searched again, about three times as hard and from another seed. In rev-vdW-DF2 that found a state over 0.1 eV lower (3% of a mean formation energy) in 6 of them, by at most 0.8 eV. The larger ones among them had had about 50 to 65 starts on PET-MAD, where later ones have 112."], "adsorption_energy_eV": {"reaction": "CH3NH2(g) → CH3NH2*", "rev-vdW-DF2": -1.28, "r²SCAN+rVV10": -1.46, "optB88-vdW": -1.27, "RPBE": -0.75, "range": "0.71 eV, 60% of their mean size (0.19 eV without RPBE)", "signs": "agree"}, "formation_energy_eV": {"reaction": "CH4(g) + NH3(g) → CH3NH2* + H2(g)", "rev-vdW-DF2": -0.24, "r²SCAN+rVV10": -0.31, "optB88-vdW": -0.24, "RPBE": 0.41, "range": "0.72 eV, 240% of their mean size (0.07 eV without RPBE)", "signs": "differ, but only by RPBE's"}, "desorption": {"about": "Whole, by detailed balance with an ideal gas, assuming that every collision sticks with no barrier, on 15 sites a nm². It may react sooner. The adsorbate's atoms vibrate harmonically on a rigid slab, with imaginary modes and those under 50 cm⁻¹ raised to that, which understates the entropy of what is loosely bound.", "°C": [200, 300, 400], "rev-vdW-DF2_zero_point_change_on_adsorbing_eV": 0.09, "free_energy_of_adsorption_at_10_Pa_eV": {"rev-vdW-DF2": [-0.01, 0.23, 0.48], "r²SCAN+rVV10": [-0.18, 0.06, 0.31], "optB88-vdW": [0.0, 0.25, 0.49], "RPBE": [0.52, 0.77, 1.01]}, "log10_rate_constant_per_s": {"rev-vdW-DF2": [4.0, 6.2, 7.7], "r²SCAN+rVV10": [2.2, 4.7, 6.4], "optB88-vdW": [4.2, 6.3, 7.8], "RPBE": [9.7, 10.9, 11.7], "range": [7.5, 6.2, 5.3], "range_without_RPBE": [2.0, 1.6, 1.4]}}, "in_rev-vdW-DF2": {"bonded": "N to 1 Si", "bonds_to_the_slab_Å": {"N5–Si(s)": [1.99]}, "own_bonds_Å": {"C1–H2": 1.1, "C1–H3": 1.1, "C1–H4": 1.1, "C1–N5": 1.49, "N5–H6": 1.03, "N5–H7": 1.03}, "bader_charge_e": 0.01, "bader_charges_e": {"C1": 0.28, "H2": 0.03, "H3": 0.05, "H4": 0.05, "N5": -1.19, "H6": 0.39, "H7": 0.4}, "work_function_eV": {"clean": 4.63, "with_it": 3.54}, "largest_move_of_a_slab_atom_Å": 0.06, "wavenumbers_cm-1": "63 72 103 208 217 368 666 969 979 1015 1204 1278 1400 1446 1447 1565 2954 3039 3041 3292 3362", "poses_and_their_eV_above_it_on_the_structures_mesh": [["N to 1 Si", 0.0], ["N to 1 Si", 0.03]], "structure_Å": "C1 0.00 0.00 2.68; H2 -0.17 0.02 3.76; H3 0.61 0.86 2.38; H4 0.52 -0.92 2.40; N5 -1.29 0.06 1.93; H6 -1.81 0.91 2.18; H7 -1.89 -0.74 2.15; Si(s) -1.07 0.09 -0.04"}, "run_times": ["a search for a fragment's poses with the learned potential PET-MAD (91 atoms): 244 s on 16 vCPUs (Intel Xeon).", "relaxations with a learned potential, and not DFT (91 atoms): 15 s on one shared H100.", "rev-vdW-DF2 relaxation of a slab, 6 runs (84 to 91 atoms): 26 to 322 s each on 16 vCPUs (AMD EPYC, Intel Xeon).", "rev-vdW-DF2 single point on a slab, with a search for lower electronic states, 3 runs (84 to 91 atoms): 16 to 451 s each on 16 vCPUs (AMD EPYC, Intel Xeon).", "r²SCAN+rVV10 single point on a slab, with a search for lower electronic states, 2 runs (84 to 91 atoms): 82 to 223 s each on 16 vCPUs (AMD EPYC).", "optB88-vdW single point on a slab, with a search for lower electronic states, 2 runs (84 to 91 atoms): 29 to 73 s each on 16 vCPUs (AMD EPYC, Intel Xeon).", "RPBE single point on a slab, with a search for lower electronic states, 2 runs (84 to 91 atoms): 19 to 89 s each on 16 vCPUs (AMD EPYC, Intel Xeon).", "rev-vdW-DF2 force constants of an adsorbate by finite differences in the DFT code, 2 runs (91 atoms): 721 to 951 s each on 16 vCPUs (Intel Xeon)."]}